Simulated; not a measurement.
{"formula": "Cu2PuO6", "space_group": "P-1", "property": "magnetic ground state among collinear orders", "method": {"name": "r²SCAN+U+rVV10 (U = 3 eV on Cu)", "program": "dft", "known_error": "It can choose the wrong order, or give one to a crystal that really has none, and on three antiferromagnets of divalent Cu in our tests, r²SCAN with a U made the strongest coupling 1.3 to 1.9 times the measured one."}, "notes": ["The moments are spins alone, and a site's is that within a sphere whose radius is about 0.4 of its atom's shortest bond.", "A label such as Cu2 counts that element's sites, in the structure's order.", "The values with spin–orbit coupling rest on a further run, with no atom moved and the spins started along c. All the others leave it out. A small change in an actinide's spin doesn't show that the coupling matters little.", "A partly filled 5f shell has several states in r²SCAN, and a calculation can end in one that is up to 0.1 eV per atom above the lowest, with another gap and another ranking of the magnetic orders.", "The moments on plutonium are the spins alone, without the orbital moment, which opposes the spin and is usually as large or larger. The real moments on plutonium, and their order, may be quite different, or they may vanish.", "r²SCAN puts the filled 5f levels of plutonium too high and the empty ones too low, so the real gap may be much wider than r²SCAN's, as it was by 1.5 to 2 eV in our tests of three dioxides."], "caution": "Some of these results are doubtful; see the notes after them.", "values": {"magnetic_order": "antiferromagnetic", "kind_of_order_is_decided_in_this_method": true, "net_moment_μB_per_formula_unit": 0.0, "site_moments_μB": {"Cu2": [0.58, -0.58], "Pu": [1.01, -1.01], "O2": [0.05, -0.05], "O3": [0.05, -0.05], "O4": [0.05, -0.05], "O5": [0.04, -0.04]}, "with_spin_orbit": {"sizes_of_spin_moments_μB": {"Cu": {"from": 0.01, "to": 0.58}, "Pu": 0.95}}, "without_it_on_the_same_k_points": {"sizes_of_spin_moments_μB": {"Cu": {"from": 0.0, "to": 0.58}, "Pu": 1.01}}, "list_of_orders_from_another_structure_or_filling": [{"order": "the ground state's order (spins opposed in all of the Cu2–Cu2 pairs at 3.22 Å, none of the Cu2–Pu pairs at 3.43 Å, all of the Cu2–Cu2 pairs at 3.62 Å, all of the Cu2–Pu pairs at 3.71 Å and none of the Pu–Pu pairs at 4.50 Å)", "energy_meV_per_magnetic_atom": -34}, {"order": "spins opposed in all of the Cu2–Cu2 pairs at 3.22 Å, none of the Cu2–Pu pairs at 3.43 Å, all of the Cu2–Cu2 pairs at 3.62 Å, all of the Cu2–Pu pairs at 3.71 Å and all of the Pu–Pu pairs at 4.50 Å", "energy_meV_per_magnetic_atom": -34}, {"order": "spins opposed in all of the Cu2–Cu2 pairs at 3.22 Å, none of the Cu2–Pu pairs at 3.43 Å, none of the Cu2–Cu2 pairs at 3.62 Å, all of the Cu2–Pu pairs at 3.71 Å and all of the Pu–Pu pairs at 4.50 Å", "energy_meV_per_magnetic_atom": -4.3}, {"order": "parallel spins", "energy_meV_per_magnetic_atom": 0}]}, "structure": {"cell": {"a": 3.615, "b": 7.409, "c": 8.721, "alpha": 68.42, "beta": 78.84, "gamma": 78.39}, "sites": [["Cu", "2i", 0.0909, 0.0117, 0.2899], ["Cu", "2i", 0.4376, 0.2356, 0.4207], ["Pu", "2i", 0.177, 0.3451, 0.8133], ["O", "2i", 0.0336, 0.7982, 0.611], ["O", "2i", 0.1022, 0.2823, 0.0312], ["O", "2i", 0.2205, 0.8439, 0.1673], ["O", "2i", 0.2394, 0.4097, 0.5968], ["O", "2i", 0.4317, 0.4749, 0.2174], ["O", "2i", 0.4156, 1.0357, 0.655]], "relaxed_in": "r²SCAN+U+rVV10 (U = 3 eV on Cu)", "starting_structure": "a calculated one from the Alexandria database"}, "ground_state": {"method": "r²SCAN+U+rVV10", "program": "dft", "energy_above_hull_meV_per_atom": 170}, "notes_on_the_results": {"notes": ["By their coarse meshes of k-points, the list's energies can be several meV off.", "The runs in the list of orders had another structure, spin state or filling of the orbitals than the ground state, so their energies don't measure the coupling of its spins.", "The crystal's relaxation moved far from the starting structure.", "The crystal's strongest bonds, judged by their lengths, formed layers before its relaxation, and now form a three-dimensional network.", "Spins are opposed in all of the Cu2–Cu2 pairs at 3.22 Å and in none of the Cu2–Pu pairs at 3.43 Å. The spins form (102) layers 1.5 Å apart, two up and two down. The pairs that O bridges at over 140° are Cu–O–Cu at 3.62 Å (154°), all opposed.", "This is the lowest state found from 62 collinear starts. The list's distances and energies, per magnetic atom, are from rougher runs with fewer k-points, on one structure close to the final one. With the two compared states relaxed and with the full k-points, this state lies 4.2 meV per magnetic atom below parallel spins. The list leaves out further states, from −0.6 up. The atoms that count as magnetic here are half of the Cu and all of the Pu.", "Parallel spins gain 26 meV per magnetic atom when they are relaxed from the opposed order's symmetrised structure, with the net moment held at 4 μB in the primitive cell, instead of the 2.4 that they had reached freely. That shifts atoms by up to 0.58 Å, and the gain includes any tilts or other moves that come with it. The comparison of the orders is with that state.", "The electrons with a U may settle in several states, and this is the lowest that a search found in this cell.", "The ground state's band edges weren't searched for again with spin–orbit coupling, so its gap with that may be too wide."]}}